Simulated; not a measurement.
{"formula": "Ba2Au4Ga3Bi", "space_group": "P-4m2", "property": "plasma frequency and Fermi velocity", "method": {"name": "r²SCAN", "program": "The DFT code and BoltzTraP2 26.3.1", "known_error": "In our tests on 28 metals, its plasma frequencies missed the measured ones by 13% in the median and were mostly too high, most of all in the magnets Fe and FeSn, at 1.7 and 2.6 times the measured."}, "notes": ["BoltzTraP2 interpolated the bands from 1365 irreducible k-points. The sums over the Fermi surface are at 300 K, without spin–orbit coupling. The plasma frequency is Drude's, unscreened. All electrons are taken to have one mean free path λ, which isn't calculated. Correlations that make electrons heavier are left out."], "structure": {"cell": {"a": 4.823, "c": 10.538}, "sites": [["Ba", "2g", 0, 0.5, 0.242], ["Au", "1a", 0, 0, 0], ["Au", "1b", 0.5, 0.5, 0], ["Au", "2g", 0, 0.5, 0.6538], ["Ga", "1c", 0.5, 0.5, 0.5], ["Ga", "2g", 0, 0.5, 0.8964], ["Bi", "1d", 0, 0, 0.5]], "relaxed_in": "r²SCAN", "starting_structure": "a calculated one from the Alexandria database"}, "values": {"plasma_frequency_eV": 3.74, "rms_fermi_velocity_1e5_m_per_s": 4.86, "resistivity_times_mean_free_path_1e-16_ohm_m2": 21.2, "lowest_plasma_frequency_eV": 2.46, "highest_plasma_frequency_eV": 4.24, "resistivity_times_mean_free_path_along_best_axis_1e-16_ohm_m2": 16.7, "resistivity_times_mean_free_path_along_worst_axis_1e-16_ohm_m2": 45.9}, "ground_state": {"method": "r²SCAN", "program": "dft", "energy_above_hull_meV_per_atom": 52, "magnetic_order": "none"}, "notes_on_the_results": {"notes": ["The plasma frequency is 4.24 eV in the ab plane and 2.46 along c, with a root mean square of 3.74. On their own k-mesh, these sums have 0.56 states per eV and atom at the Fermi level.", "The resistivity times λ is 16.7 × 10⁻¹⁶ Ω m² in the ab plane and 45.9 along c, with a harmonic mean of 21.2."]}, "run_times": {"this_property": ["r²SCAN single point with band energies (10 atoms, 192 k-points, bands at 40 k-points): 30 s on 4 vCPUs (AMD EPYC).", "r²SCAN single point with band energies, 8 runs (10 atoms, 192 k-points): from 19 s (bands at 228 k-points) to 64 s (bands at 1,365 k-points) on 16 vCPUs (AMD EPYC), summing to 5.2 min.", "BoltzTraP2, band interpolation and Boltzmann transport, 5 runs (10 atoms, 5 bands): from 4 s (40 irreducible k-points) to 15 s (1,365 irreducible k-points) on 4 vCPUs (AMD EPYC), summing to 36 s.", "Together these used 88 vCPU-minutes."]}}